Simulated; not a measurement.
{"formula": "K6CoF8", "space_group": "R-3m", "property": "relaxed structure and formation energy", "method": {"name": "r²SCAN+U (U = 2.3 eV on Co)", "program": "dft", "known_error": "On oxides and halides with a U in our tests, it missed measured formation enthalpies by 0.03 eV per atom and volumes by 1% on average. Its competing phases and elements may have used any of our builds. Put on one zero, their energies agreed within 0.13 meV per atom in nine of ten, but about one magnetic run in fifty ended in another state."}, "notes": ["A learned potential took the relaxation's first steps, and DFT finished it. No distortion of lower symmetry was looked for, except any that an order of spins or orbitals brings, so the crystal may be unstable against one.", "The hull is built from a list of measured and predicted phases of these elements, in the same method. Most of those were relaxed by a learned potential and then loosely by DFT, which in a few left the potential's cell as it was.", "The energies of the metals with a U, and of O₂, F₂ and Cl₂, each have a shift that is fitted to measured formation enthalpies.", "In our tests on fluorides of Cr and Co, the method favoured the metal's higher valence by about 0.2 eV per metal atom, which bears on the energy above the hull.", "A label such as K1 counts that element's sites, in the structure's order.", "The formation energy is relative to bcc K, Co's fitted energy and F₂'s fitted energy.", "Our list of phases has no other structure of this formula, so none was compared.", "In our tests on five chlorides and bromides, the gap in r²SCAN with a U was up to 1.5 eV too narrow. We have tested no fluoride, whose gap may be several eV too narrow.", "r²SCAN+U can choose the wrong magnetic order, or give one to a crystal that really has none.", "With a U, an order of the d orbitals can distort a crystal far more than it really does."], "caution": "Some of these results are doubtful; see the notes after them.", "values": {"formation_energy_eV_per_atom": -2.836, "energy_above_hull_meV_per_atom": 26, "band_gap_eV": 3.88, "gap_is_direct": false, "least_direct_gap_eV": 3.99, "density_g_per_cm3": 2.62, "volume_Å3_per_atom": 18.83, "magnetic_order": "ferromagnetic", "kind_of_order_is_decided_in_this_method": false, "net_moment_μB_per_formula_unit": 3.0, "dimensions_of_bonding": 3, "is_polar": false, "nearest_neighbours_Å": {"Co–F": 2.09, "K–F": 2.6}, "neighbours": {"K1": "6 F (2 at 2.60 and 4 at 2.66 Å) [KF₆ octahedron, angles 68 to 112°]", "K2": "6 F (2 at 2.61 and 4 at 2.65 Å) [KF₆ octahedron, angles 67 to 113°]", "Co": "6 F at 2.09 Å [CoF₆ octahedron]", "F1": "6 K (3 at 2.60 and 3 at 2.61 Å)", "F2": "1 Co at 2.09 Å and 4 K (2 at 2.65 and 2 at 2.66 Å)"}, "shortest_distances_of_other_pairs_Å": {"K–K": 3.68, "K–Co": 3.68}, "lowest_mixture_of_other_formulas": [{"formula": "KF", "space_group": "Fm-3m", "share_of_atoms": 0.533, "formation_energy_eV_per_atom": -2.939, "structure_is_from": "the Materials Project"}, {"formula": "K2CoF4", "space_group": "I4/mmm", "share_of_atoms": 0.467, "formation_energy_eV_per_atom": -2.774, "structure_is_from": "the Materials Project"}], "energy_above_that_mixture_meV_per_atom": 26}, "structure": {"cell": {"a": 7.375, "c": 17.991}, "sites": [["K", "9d", 0.5, 0, 0.5], ["K", "9e", 0.5, 0, 0], ["Co", "3a", 0, 0, 0], ["F", "6c", 0, 0, 0.2498], ["F", "18h", 0.1338, 0.8662, 0.0666]], "relaxed_in": "r²SCAN+U (U = 2.3 eV on Co)", "before_relaxation": {"source": "a calculated one, made by putting other elements into a structure from the Materials Project or the Crystallography Open Database and relaxing it with the learned potential PET-OMat", "space_group": "Fm-3m", "cell": {"a": 10.586}, "sites": [["K", "24d", 0, 0.25, 0.25], ["Co", "4a", 0, 0, 0], ["F", "8c", 0.25, 0.25, 0.25], ["F", "24e", 0.1997, 0, 0]]}}, "notes_on_the_results": {"notes": ["The crystal's structure is within 0.1 Å of space group Fm-3m.", "The crystal's relaxation began in space group Fm-3m with 15 atoms in the primitive cell, and didn't keep that symmetry.", "The magnetic order is undecided, since the lowest states are too close to rank with confidence. The spins lie 7.4 Å or more apart and hardly couple, so they would be paramagnetic at all but the lowest temperatures.", "Occupations of the d shells' natural orbitals, out of 1 for each spin, with U = 2.3 eV on Co: Co, majority 1.00 × 5 and minority 1.00 × 2, 0.08 × 2, 0.03.", "The electrons with a U may settle in several states, and this is the lowest that a search found in this cell. The orbitals with a U have less symmetry than the starting structure, and the atoms were free to follow.", "The band gap runs from the top of the valence bands at the zone-boundary point k = (0, 0.5, 1) in the minority spin to the bottom of the conduction bands at Γ in the other. The least direct gap within one spin lies at Γ. Here k is in the reciprocal axes of the conventional cell."]}, "run_times": {"relaxation_and_ground_state": ["The learned potential PET-OMat, first guess at the structure, which DFT may not use (15 atoms): 8 s on 4 vCPUs (AMD EPYC).", "r²SCAN+U single point, 4 runs (15 atoms): from 9 s (3×3×3 k-mesh, light settings) to 52 s (50 k-points, spin-polarised) on 4 vCPUs (Intel Xeon), summing to 1.7 min.", "r²SCAN+U search for the lowest filling of the orbitals, 3 runs (15 atoms, 2×2×2 k-mesh, spin-polarised, light settings): 15 to 78 s each on 4 vCPUs (Intel Xeon), summing to 2.2 min.", "r²SCAN+U single point, 8 runs (spin-polarised): from 9 s (15 atoms, 3×3×3 k-mesh, light settings) to 26 s (30 atoms, 16 k-points, light settings) on 4 vCPUs (Intel Xeon), summing to 2.1 min.", "r²SCAN+U single point, 2 runs (30 atoms, 16 k-points, spin-polarised, light settings): 15 to 23 s each on 16 vCPUs (Intel Xeon).", "r²SCAN+U relaxation, 3 runs (15 atoms, 3×3×3 k-mesh, spin-polarised): from 17 s (3 steps) to 26 s (5 steps) on 4 vCPUs (Intel Xeon), summing to 69 s.", "r²SCAN+U relaxation, 3 runs (spin-polarised, 2 steps): from 18 s (15 atoms, 5×5×5 k-mesh) to 48 s (30 atoms, 108 k-points) on 16 vCPUs (Intel Xeon), summing to 90 s.", "r²SCAN+U single point with band energies, 2 runs (15 atoms, 6×6×6 k-mesh, spin-polarised): 16 s (bands at 8 k-points) and 35 s (bands at 32 k-points) on 16 vCPUs (Intel Xeon).", "Together these used 77 vCPU-minutes."]}}